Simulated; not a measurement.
{"formula": "BaIn2O4", "space_group": "P2_1/c", "property": "the gap in a hybrid made for molecules, with unscreened exchange at long range", "method": {"name": "a long-range corrected hybrid, starting from the crystal as relaxed in r²SCAN", "program": "dft", "settings": {"hybrid": "LC-wPBE"}, "run_in": "LC-ωPBE", "as_run": ["The DFT code calculated the crystal as relaxed in r²SCAN, with no atom moved, in LC-ωPBE, which has no exact exchange at short range and 100% at long range, on PBE."], "in_general": "CAM-B3LYP (Yanai et al., 2004) and LC-ωPBE (Vydrov and Scuseria, 2006) lack a crystal's screening. Spin–orbit coupling and zero-point motion are left out. Allowing for those, in our tests CAM-B3LYP's gaps were 1 to 3 eV too wide in semiconductors and main-group oxides, and LC-ωPBE's 4 to 5, reaching 5 and 7 with partly filled d shells. CAM-B3LYP was within about 1 eV in alkali halides and alkaline-earth fluorides. The DFT code gives the levels and the moments. Our own scripts find the band edges, taking levels between the k-mesh's points from a like hybrid of shorter range."}, "notes": ["The DFT code calculated the crystal as relaxed in r²SCAN, with no atom moved, in LC-ωPBE, which has no exact exchange at short range and 100% at long range, on PBE."], "values": {"band_gap_by_LC-ωPBE_in_eV": 7.94}, "structure": {"cell": {"a": 10.424, "b": 5.847, "c": 14.478, "beta": 110.06}, "sites": [["Ba", "4e", 0.0799, 0.2438, 0.4384], ["Ba", "4e", 0.2461, 0.7436, 0.3092], ["In", "4e", 0.0821, 0.2433, 0.1864], ["In", "4e", 0.2729, 0.7496, 0.5701], ["In", "4e", 0.3784, 0.2457, 0.6929], ["In", "4e", 0.4445, 0.2462, 0.4462], ["O", "4e", 0.0089, 0.0175, 0.2677], ["O", "4e", 0.0914, 0.6948, 0.4463], ["O", "4e", 0.1881, 0.0419, 0.6149], ["O", "4e", 0.2155, 0.5069, 0.6543], ["O", "4e", 0.2833, 0.2025, 0.8168], ["O", "4e", 0.367, 0.5755, 0.9803], ["O", "4e", 0.419, 0.0523, 0.065], ["O", "4e", 0.4614, 0.5958, 0.1917]], "relaxed_in": "r²SCAN", "starting_structure": "a calculated one from the Materials Project"}, "notes_on_the_results": {"notes": ["Band gap (LC-ωPBE): 7.94 eV, direct, at Γ. r²SCAN's own gap is 1.86 eV, and direct."]}, "run_times": {"this_calculation": ["LC-ωPBE single point (56 atoms, 12 k-points): 5.4 min on 32 vCPUs (AMD EPYC).", "The DFT code, double-range-separated hybrid single point with band energies (56 atoms, 12 k-points, bands at 7 k-points): 11 min on 32 vCPUs (AMD EPYC).", "Together these used 8.6 vCPU-hours."]}}